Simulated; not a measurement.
{"formula": "CaSnGe2O6", "space_group": "C2/c", "property": "Mössbauer parameters", "of": {"nucleus": "119Sn"}, "method": {"name": "r²SCAN", "program": "dft", "known_error": "In our tests its isomer shifts missed 27 measured ones by 0.12 mm/s on average, and its splittings were typically a quarter off, and too large for tin(II)."}, "notes": ["The parameters are for atoms at rest. Velocities are for the γ ray of 23.87 keV. The splitting has the sign of eQVzz, for the excited level's tabulated quadrupole moment Q of −132 mb (Stone, IAEA, INDC(NDS)-0833, 2021).", "The isomer shift is against CaSnO₃ or SnO₂, from the density at the nucleus by a straight line that is fitted to the measured shifts of 27 sites. How well it ranks similar crystals hasn't been tested.", "Spin–orbit coupling is left out, which can move the gradients at and beside Sn. In our tests it moved some heavy elements' by next to nothing, and Bi's in Bi₂Se₃ by over half.", "The remaining notes are on the crystal's structure and ground state.", "The gap in r²SCAN is typically 20 to 30% too narrow, by our tests."], "structure": {"cell": {"a": 10.773, "b": 9.834, "c": 5.552, "beta": 103.75}, "sites": [["Ca", "4e", 0, 0.167, 0.25], ["Sn", "4e", 0, 0.6148, 0.25], ["Ge", "8f", 0.2143, 0.1056, 0.77], ["O", "8f", 0.1051, 0.2292, 0.6371], ["O", "8f", 0.134, 0.3319, 0.1375], ["O", "8f", 0.1627, -0.0155, 0.5122]], "relaxed_in": "r²SCAN", "starting_structure": "a calculated one from the Alexandria database"}, "values": {"sites": {"Sn": {"isomer_shift_mm_per_s": 3.14, "quadrupole_splitting_mm_per_s": 2.1, "Vzz_1e21_V_per_m2": -25.2, "asymmetry": 0.14, "Vzz_axis": "along b"}}}, "ground_state": {"method": "r²SCAN", "program": "dft", "energy_above_hull_meV_per_atom": 105, "magnetic_order": "none"}, "notes_on_the_results": {"notes": ["By Löwdin's projections, Sn's valence shell holds 1.64 s and 1.40 p electrons, of which the p orbital along the axis of Vzz holds 0.63 electrons, and the two across it 0.38 each on average. These counts move charge from anions to cations, so they compare only between sites with like neighbours, and to about 0.03 electron. In our tests such counts followed large changes of a gradient, but not always those of about 10%. In a few test crystals an s electron was worth about +3.6 mm/s of shift, and a p electron −0.4."]}, "run_times": {"this_property": ["r²SCAN single point with electric field gradients (20 atoms, 144 k-points): 9 s on 16 vCPUs (AMD EPYC).", "r²SCAN single point (20 atoms, 144 k-points): 14 s on 16 vCPUs (AMD EPYC).", "Together these used 6.1 vCPU-minutes."]}}